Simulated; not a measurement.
{"material": "TiSe2", "space_group": "P-3m1 (164)", "method": "Plane-wave PAW DFT in our DFT code, on a perfect, fully ordered crystal, which may really be disordered, or stable only at another pressure or temperature. The main method, r²SCAN, relaxed it at 0 K within its space group, and searched its primitive cell for a lower electronic or magnetic state. Its Fermi surface is in r²SCAN, PBEsol, LAK (the meta-GGA of Lebeda, Aschebrock and Kümmel), HSE06 and r²SCAN with spin–orbit coupling, all from that structure and any moments, with no further search. Spin–orbit coupling is left out unless it's named. The interpolated bands were cut into sheets at a row of energies, for a thermal mean at 295 K, and Chambers's formula was summed over the electrons' semiclassical orbits on them, without magnetic breakdown. Except in any section on phonons, the scattering isn't calculated. Every state is assumed to have either the same mean free path λ or the same relaxation time, whose size then cancels from the weak-field Hall coefficient.", "definitions": "The Hall tensor R is that of E = (R B) × J, and is negative for electrons. Its mean is a third of its trace. The Hall density is 1/|eR|, from that mean, and counts the carriers only for a single round pocket. ρλ is the resistivity times an equal path, and its mean is that of the mean conductivity. The Hall mobility is the size of the mean R over the mean resistivity, so in an anisotropic metal it mixes directions. It's left out where the anisotropy is extreme, or puts it above the mobility for every choice of axes. The ballistic conductance is per area of the named plane. x lies along a, y in the plane of a and b, and z at right angles to both.", "tests": "Our tests, as shares of a Hall tensor's largest component (or of 0.5e-10 m³/C, if that is more), for assumed scattering: in the main method, finer meshes and sheets moved about 4,000 metals' tensors at 0 K by a median 0.3%, about one in 100 by over 10%, and the worst by 56%. Our own sum over the triangles stands in for the orbits where the usual sheets failed, where ρλ differs over tenfold between directions, or where the tensors at 0 and 295 K lie very far apart. In PBEsol, VASP with BoltzTraP2 repeated 131 cells of up to 8 atoms within a median 2.5% for equal paths and 5% for equal times, though a tenth were over about 20% off, and the worst 73%. The finer settings moved the mean transverse magnetoresistance at 100 T nm by a median 0.3% of itself and up to 20%, where it's over 0.001%. HSE06's k-mesh is twice as coarse as the others', and neither it nor the phonons' meshes were tested.", "lab_check": "Our Hall coefficients missed their lab check, which was fixed beforehand for equal paths. In 15 nonmagnetic compounds at room temperature, two of them silicides and none an aluminide, the main method's differed from the measured ones by a median 59%, with one sign wrong, and 5 of 14 elements' signs were wrong too. For equal times the compounds' differed by 57%, with no sign wrong. With the phonons' own scattering they differed by 39%, with no sign wrong, in the 14 that gave a value. Most of the measurements are of films or were read off figures, and three doubtful ones were left out. Other studies of three of our worst misses, which we looked for only afterwards, differ from those used by up to tenfold and lie nearer to ours, so these figures may overstate our errors up to twofold.", "doubts": ["Dispersion may matter to its structure, and was left out, so any weakly bound layers or chains may lie too far apart.", "Some of these results are doubtful; see the notes after them."], "with_the_phonons'_scattering": {"method": "The linearised Boltzmann equation was solved at 295 K, at each functional's own 0 K lattice and without spin–orbit coupling, with harmonic phonons and their couplings from density-functional perturbation theory. It leaves out thermal expansion, anharmonicity, defects and all other scattering. The mean free path is ρλ over the resistivity, averaged over three axes.", "no_result": {"r²SCAN": "Its harmonic phonons have imaginary modes, of up to 14i meV, beside which the scattering has no converged value.", "PBEsol": "Its harmonic phonons have imaginary modes, of up to 5i meV, beside which the scattering has no converged value.", "RPBE": "Its harmonic phonons have imaginary modes, of up to 17i meV, beside which the scattering has no converged value."}}, "Hall_coefficient_at_295_K_for_assumed_scattering_1e-10_m3_C": {"r²SCAN": {"equal_mean_free_paths": {"field along a": -124.0, "field along c": 44.8, "mean": -67.9}, "equal_relaxation_times": {"field along a": -41.0, "field along c": 143.0, "mean": 20.1}}, "PBEsol": {"equal_mean_free_paths": {"field along a": -58.3, "field along c": 10.8, "mean": -35.3}, "equal_relaxation_times": {"field along a": -26.4, "field along c": 53.2, "mean": 0.132}}, "LAK": {"equal_mean_free_paths": {"field along a": -195.0, "field along c": 117.0, "mean": -91.1}, "equal_relaxation_times": {"field along a": -47.3, "field along c": 266.0, "mean": 57.1}}, "r²SCAN with spin–orbit coupling": {"equal_mean_free_paths": {"field along a": -114.0, "field along c": 31.0, "mean": -65.8}, "equal_relaxation_times": {"field along a": -32.5, "field along c": 108.0, "mean": 14.5}}}, "no_result": {"HSE06": "It has a gap, or at least no Fermi surface that could be resolved at 0 K."}, "its_mean_for_equal_paths": {"sign": "All 4 methods with a value have it negative, though they share that assumption.", "range_across_methods_1e-10_m3_C": 55.8, "as_percent_of_their_mean_size": 86.0, "equal_times_give_the_opposite_sign_in": ["r²SCAN", "PBEsol", "LAK", "r²SCAN with spin–orbit coupling"]}, "by_band_in_r²SCAN_for_equal_paths": {"about": "The bands near the Fermi level, upwards in energy, but for those with next to no part. Two that a screw axis sticks together on a face of the zone count as one.", "bands": [{"percent_of_the_conductivity": 22.3, "part_of_the_mean_Hall_coefficient_1e-10_m3_C": 13.3}, {"percent_of_the_conductivity": 29.6, "part_of_the_mean_Hall_coefficient_1e-10_m3_C": 13.6}, {"percent_of_the_conductivity": 48.1, "part_of_the_mean_Hall_coefficient_1e-10_m3_C": -94.8}]}, "magnetoresistance": {"about": "The rise of the resistivity in a field, in % and to no finer than 0.001, for equal paths. It depends only on the field times the path. A mean is over fields and currents along x, y and z. These values have no lab check.", "transverse_mean": {"r²SCAN": {"100 T nm": 1.9, "1000 T nm": 100.0}, "PBEsol": {"100 T nm": 1.3, "1000 T nm": 63.0}, "LAK": {"100 T nm": 2.9, "1000 T nm": 140.0}, "r²SCAN with spin–orbit coupling": {"100 T nm": 1.9, "1000 T nm": 92.0}}, "longitudinal_mean": {"r²SCAN": {"100 T nm": 0.54, "1000 T nm": 13.0}, "PBEsol": {"100 T nm": 0.45, "1000 T nm": 12.0}, "LAK": {"100 T nm": 0.64, "1000 T nm": 14.0}, "r²SCAN with spin–orbit coupling": {"100 T nm": 0.52, "1000 T nm": 13.0}}, "in_r²SCAN_at_100_T_nm": {"field along x": {"current along x": 0.29, "current along y": 0.5, "current along z": 1.5}, "field along y": {"current along x": 0.49, "current along y": 0.32, "current along z": 1.5}, "field along z": {"current along x": 3.7, "current along y": 3.7, "current along z": 1.0}}}, "Fermi_surface": {"r²SCAN": {"rho_lambda_1e-16_ohm_m2": {"along a": 64.5, "along c": 430.0, "mean": 90.0}, "mean_speed_1e5_m_s": 4.06, "ballistic_conductance_1e15_S_m2": {"(0001)": 0.0292, "(10-10)": 0.102, "(11-20)": 0.102, "(10-11)": 0.0936}}, "PBEsol": {"rho_lambda_1e-16_ohm_m2": {"along a": 38.0, "along c": 227.0, "mean": 52.6}, "mean_speed_1e5_m_s": 4.35, "ballistic_conductance_1e15_S_m2": {"(0001)": 0.0537, "(10-10)": 0.172, "(11-20)": 0.175, "(10-11)": 0.159}}, "LAK": {"rho_lambda_1e-16_ohm_m2": {"along a": 98.0, "along c": 638.0, "mean": 137.0}, "mean_speed_1e5_m_s": 3.62, "ballistic_conductance_1e15_S_m2": {"(0001)": 0.0196, "(10-10)": 0.067, "(11-20)": 0.0671, "(10-11)": 0.0617}}, "r²SCAN with spin–orbit coupling": {"rho_lambda_1e-16_ohm_m2": {"along a": 66.2, "along c": 394.0, "mean": 91.6}, "mean_speed_1e5_m_s": 3.82, "ballistic_conductance_1e15_S_m2": {"(0001)": 0.032, "(10-10)": 0.099, "(11-20)": 0.1, "(10-11)": 0.0915}}}, "at_0_K": {"Hall_coefficient_1e-10_m3_C": {"r²SCAN": {"equal_mean_free_paths": {"field along a": -128.0, "field along c": 41.6, "mean": -71.4}, "equal_relaxation_times": {"field along a": -46.3, "field along c": 153.0, "mean": 20.1}}, "PBEsol": {"equal_mean_free_paths": {"field along a": -62.3, "field along c": 10.9, "mean": -37.9}, "equal_relaxation_times": {"field along a": -29.1, "field along c": 54.4, "mean": -1.29}}, "LAK": {"equal_mean_free_paths": {"field along a": -225.0, "field along c": 116.0, "mean": -111.0}, "equal_relaxation_times": {"field along a": -56.2, "field along c": 315.0, "mean": 67.5}}, "HSE06": "It has a gap, or at least no Fermi surface that could be resolved at 0 K.", "r²SCAN with spin–orbit coupling": {"equal_mean_free_paths": {"field along a": -119.0, "field along c": 25.7, "mean": -70.7}, "equal_relaxation_times": {"field along a": -37.5, "field along c": 115.0, "mean": 13.2}}}, "largest_change_of_a_component_with_finer_meshes_and_sheets_in_r²SCAN": {"equal_mean_free_paths": {"1e-10_m3_C": 0.2, "percent_of_the_largest_component": 0.2}, "equal_relaxation_times": {"1e-10_m3_C": 0.36, "percent_of_the_largest_component": 0.2}}}, "copper_calculated_likewise": {"Hall_coefficient_at_295_K_1e-10_m3_C": {"with_the_phonons'_scattering": {"r²SCAN": -0.399, "PBEsol": -0.389, "RPBE": -0.477}, "equal_mean_free_paths": {"r²SCAN": -0.357, "PBEsol": -0.358, "LAK": -0.35, "HSE06": -0.375}, "equal_relaxation_times": {"r²SCAN": -0.452, "PBEsol": -0.453, "LAK": -0.444, "HSE06": -0.472}}, "transverse_magnetoresistance_at_100_T_nm_percent": {"r²SCAN": 0.027, "PBEsol": 0.027, "LAK": 0.027, "HSE06": 0.028}}, "structure_in_r²SCAN": {"conventional_cell": {"lengths_A": [3.56, 3.56, 6.3189], "angles_deg": [90.0, 90.0, 120.0]}, "primitive_vectors_A": [[3.56, 0.0, 0.0], [-1.78, 3.083, 0.0], [0.0, 0.0, 6.3189]], "fractional_sites": [["Ti", 0.0, 0.0, 0.0], ["Se", 0.3333, 0.6667, 0.2403], ["Se", 0.6667, 0.3333, 0.7597]]}, "notes_on_the_results": {"doubts": ["It has a gap, or nearly one, in HSE06, so it may be no metal. A hybrid's coarse mesh can open a false gap.", "Its lattice has imaginary harmonic phonons at 295 K in r²SCAN, PBEsol and RPBE, of up to 17i meV. Whether the real crystal keeps this structure wasn't calculated. In RPBE the program warned that its phonons hadn't converged with their meshes.", "The mean Hall coefficient's sign depends on the scattering: r²SCAN's for equal paths is the opposite of that for equal times, and so may be wrong.", "In r²SCAN its ρλ differs 6.7-fold between directions, so a polycrystal's Hall coefficient can lie far from this mean."]}, "run_times": ["r²SCAN relaxation of the crystal, with a search for lower electronic states, in our DFT code (3 atoms): 174 s on 32 vCPUs (Intel Xeon).", "r²SCAN Fermi sheets at 295 K, with their orbits in a magnetic field, in our DFT code (3 atoms): 20 s on 16 vCPUs (Intel Xeon).", "r²SCAN Fermi sheets at 0 K, with their orbits in a magnetic field, in our DFT code, 2 runs (3 atoms): 9 to 27 s each on 16 vCPUs (AMD EPYC, Intel Xeon).", "PBEsol Fermi sheets at 295 K, with their orbits in a magnetic field, in our DFT code (3 atoms): 28 s on 16 vCPUs (AMD EPYC).", "PBEsol Fermi sheets at 0 K, with their orbits in a magnetic field, in our DFT code (3 atoms): 14 s on 16 vCPUs (Intel Xeon).", "LAK Fermi sheets at 295 K, with their orbits in a magnetic field, in our DFT code (3 atoms): 24 s on 16 vCPUs (Intel Xeon).", "LAK Fermi sheets at 0 K, with their orbits in a magnetic field, in our DFT code (3 atoms): 20 s on 16 vCPUs (Intel Xeon).", "HSE06 Fermi sheets at 295 K, with their orbits in a magnetic field, in our DFT code (3 atoms): 25 s on 16 vCPUs (AMD EPYC).", "HSE06 Fermi sheets at 0 K, with their orbits in a magnetic field, in our DFT code (3 atoms): 14 s on 16 vCPUs (AMD EPYC).", "r²SCAN with spin–orbit coupling Fermi sheets at 295 K, with their orbits in a magnetic field, in our DFT code (3 atoms): 50 s on 16 vCPUs (AMD EPYC).", "r²SCAN with spin–orbit coupling Fermi sheets at 0 K, with their orbits in a magnetic field, in our DFT code (3 atoms): 26 s on 16 vCPUs (Intel Xeon).", "r²SCAN phonons and their Hall coefficient, in our DFT code (3 atoms): 4,119 s on 32 vCPUs (Intel Xeon).", "PBEsol relaxation of the crystal, with a search for lower electronic states, in our DFT code (3 atoms): 43 s on 32 vCPUs (AMD EPYC 9755).", "PBEsol phonons and their Hall coefficient, in our DFT code (3 atoms): 1,491 s on 32 vCPUs (AMD EPYC 9755).", "RPBE relaxation of the crystal, with a search for lower electronic states, in our DFT code (3 atoms): 106 s on 32 vCPUs (Intel Xeon).", "RPBE phonons and their Hall coefficient, in our DFT code (3 atoms): 535 s on 32 vCPUs (Intel Xeon)."]}